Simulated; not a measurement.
{"formula": "Y6SiSe2S3", "space_group": "C2/m", "property": "band gap", "method": {"name": "HSE06, without phonons or spin–orbit coupling", "program": "dft", "known_error": "In our tests HSE06 closed several narrow gaps, of up to 0.3 eV, and an optical one of 0.75 eV. A zero can also be false where the real crystal has a lower symmetry."}, "notes": ["The calculation keeps the crystal's symmetry, so it could miss a gap that needs orbitals or charges to order, or atoms to pair."], "values": {"band_gap_eV": 0.0}, "structure": {"cell": {"a": 6.964, "b": 12.059, "c": 6.908, "beta": 109.57}, "sites": [["Y", "4i", 0.2337, 0, 0.7427], ["Y", "8j", 0.2455, 0.1598, 0.2576], ["Si", "2a", 0, 0, 0], ["Se", "4g", 0, 0.3336, 0], ["S", "2d", 0, 0.5, 0.5], ["S", "4h", 0, 0.1706, 0.5]], "relaxed_in": "r²SCAN", "starting_structure": "a calculated one from the Alexandria database"}, "ground_state": {"method": "r²SCAN", "program": "dft", "energy_above_hull_meV_per_atom": 9, "band_gap_eV": 0.0, "magnetic_order": "none"}, "run_times": {"this_property": ["HSE06 single point with band energies (12 atoms, 4×4×4 k-mesh, bands at 9 k-points): 2.9 min on 16 vCPUs (AMD EPYC)."]}}